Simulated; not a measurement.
{"formula": "HfSiTe4", "space_group": "Cmc2_1", "property": "relaxed structure and formation energy", "method": {"name": "r²SCAN+rVV10", "program": "dft", "known_error": "On layered crystals in our tests, it missed measured formation enthalpies by 0.08 eV per atom and volumes by 1.9% on average. Its competing phases and elements may have used any of our builds. Put on one zero, their energies agreed within 0.13 meV per atom in nine of ten, but about one magnetic run in fifty ended in another state."}, "notes": ["A learned potential took the relaxation's first steps, and DFT finished it. No distortion of lower symmetry was looked for, except any that an order of spins or orbitals brings, so the crystal may be unstable against one.", "The values with spin–orbit coupling rest on a further run, with no atom moved. All the others leave it out.", "The hull is built from a list of measured and predicted phases of these elements, in the same method. Most of those were relaxed by a learned potential and then loosely by DFT, which in a few left the potential's cell as it was.", "In our tests the cohesive energies of 22 transition metals missed by 0.4 eV per atom on average, and a compound carries its elements' errors in proportion.", "A label such as Te1 counts that element's sites, in the structure's order.", "The formation energy is relative to hcp Hf, diamond Si and trigonal Te.", "Our list of phases has no other structure of this formula, so none was compared.", "Without spin–orbit coupling, a narrow gap in r²SCAN+rVV10 of a compound of Sb, Te, Hg or Tl can be too wide as well as too narrow."], "caution": "Some of these results are doubtful; see the notes after them.", "values": {"formation_energy_eV_per_atom": -0.501, "energy_above_hull_meV_per_atom": 31, "cohesive_energy_eV_per_atom": 4.09, "band_gap_eV": 0.54, "gap_is_direct": false, "least_direct_gap_eV": 0.58, "density_g_per_cm3": 6.84, "volume_Å3_per_atom": 29.01, "magnetic_order": "none", "formation_energy_with_spin_orbit_eV_per_atom": -0.492, "band_gap_with_spin_orbit_eV": 0.46, "least_direct_gap_with_spin_orbit_eV": 0.49, "dimensions_of_bonding": 2, "is_polar": true, "nearest_neighbours_Å": {"Si–Te": 2.62, "Te–Te": 2.74, "Hf–Si": 2.77}, "neighbours": {"Hf": "1 Si at 2.77 Å and 7 Te (4 at 2.95, 2 at 2.97 and 1 at 3.07 Å)", "Si": "3 Te (1 at 2.62 and 2 at 2.63 Å) and 1 Hf at 2.77 Å [SiTe₃, with angles of 94 and 98°; 2 more Te at 3.33 Å]", "Te1": "2 Si at 2.63 Å (98° apart) and 1 Hf at 3.07 Å", "Te2": "1 Si at 2.62 Å and 2 Hf at 2.95 Å", "Te3": "1 Te at 2.74 Å and 2 Hf at 2.97 Å", "Te4": "1 Te at 2.74 Å and 2 Hf at 2.95 Å"}, "shortest_distances_of_other_pairs_Å": {"Hf–Hf": 3.97, "Si–Si": 3.97}, "lowest_mixture_of_other_formulas": [{"formula": "HfTe2", "space_group": "P-3m1", "share_of_atoms": 0.417, "formation_energy_eV_per_atom": -0.981, "structure_is_from": "the Materials Project"}, {"formula": "Si2Te3", "space_group": "P1", "share_of_atoms": 0.417, "formation_energy_eV_per_atom": -0.097, "structure_is_from": "our own calculations"}, {"formula": "HfTe5", "space_group": "Cmcm", "share_of_atoms": 0.167, "formation_energy_eV_per_atom": -0.503, "structure_is_from": "the Materials Project"}], "energy_above_that_mixture_meV_per_atom": 31}, "structure": {"cell": {"a": 3.967, "b": 16.056, "c": 10.93}, "sites": [["Hf", "4a", 0, 0.1551, 0], ["Si", "4a", 0, 0.2691, 0.1898], ["Te", "4a", 0, 0.1258, 0.7224], ["Te", "4a", 0, 0.2206, 0.4184], ["Te", "4a", 0, 0.3976, 0.6871], ["Te", "4a", 0, 0.4793, 0.4669]], "relaxed_in": "r²SCAN+rVV10", "before_relaxation": {"source": "a calculated one from the Alexandria database", "space_group": "Cmc2_1", "cell": {"a": 3.986, "b": 16.928, "c": 10.947}, "sites": [["Hf", "4a", 0, 0.1587, 0], ["Si", "4a", 0, 0.2681, 0.189], ["Te", "4a", 0, 0.1306, 0.7217], ["Te", "4a", 0, 0.2226, 0.4196], ["Te", "4a", 0, 0.3911, 0.6884], ["Te", "4a", 0, 0.4686, 0.4653]]}}, "notes_on_the_results": {"notes": ["With a gap as narrow as this crystal's, r²SCAN+rVV10 can put the wrong valley lowest, as it does in Ge.", "Through its 7 Te, Hf shares faces with 2 Hf, and edges with 2 Si. Through its 3 Te, Si shares edges with 2 Hf, and corners with 2 Si (Si–Te–Si 98°).", "The strongest bonds, judged by their lengths, form layers, and the shortest contact between those is Te–Te at 3.64 Å.", "No moments survive from a start with parallel spins.", "The band gap is indirect, from the zone-boundary point k = (0, 1, 0) to the zone-boundary point k = (0, 0, 0.5). The least direct gap lies at the zone-boundary point k = (0, 1, 0). Here k is in the reciprocal axes of the conventional cell."]}, "run_times": {"relaxation_and_ground_state": ["The learned potential PET-MAD, first guess at the structure, which DFT may not use (12 atoms): 14 s on 4 vCPUs (AMD EPYC).", "r²SCAN+rVV10 single point, 2 runs (12 atoms): 17 s (40 k-points) and 25 s (24 k-points, spin-polarised) on 4 vCPUs (AMD EPYC).", "r²SCAN+rVV10 single point (12 atoms, 160 k-points): 12 s on 16 vCPUs (AMD EPYC).", "r²SCAN+rVV10 relaxation, 2 runs (12 atoms): 16 s (120 k-points, 2 steps) and 25 s (81 k-points, 8 steps) on 16 vCPUs (AMD EPYC).", "r²SCAN+rVV10 single point with band energies (12 atoms, 80 k-points, bands at 99 k-points): 26 s on 16 vCPUs (AMD EPYC).", "r²SCAN+rVV10 single point with band energies (12 atoms, 80 k-points, bands at 8 k-points): 26 s on 4 vCPUs (AMD EPYC).", "r²SCAN+rVV10+SOC single point with band energies (12 atoms, 40 k-points, bands at 10 k-points): 27 s on 16 vCPUs (AMD EPYC).", "Together these used 34 vCPU-minutes."]}}